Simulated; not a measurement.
{"formula": "La10In3Sb3", "space_group": "P-62m", "property": "magnetic ground state among collinear orders", "method": {"name": "r²SCAN", "program": "dft", "known_error": "On metals with no moment on V to Ni or in an f shell in our tests, it told rightly whether a magnet has a net moment or is an antiferromagnet in 4 of 7, gave moments to 7 of 18 that have no magnetic order, and made weak magnets' moments several times too large. Its competing phases and elements may have used any of our builds. Put on one zero, their energies agreed within 0.13 meV per atom in nine of ten, but about one magnetic run in fifty ended in another state."}, "notes": ["The moments are spins alone, and a site's is that within a sphere whose radius is about 0.4 of its atom's shortest bond.", "A label such as La1 counts that element's sites, in the structure's order.", "The values with spin–orbit coupling rest on a further run, with no atom moved and the spins started along c. All the others leave it out.", "r²SCAN can give a metal moments that are too large, or that the real one lacks, and can choose the wrong order."], "caution": "Some of these results are doubtful; see the notes after them.", "structure": {"cell": {"a": 9.622, "c": 6.836}, "sites": [["La", "3f", 0.2672, 0, 0], ["La", "3g", 0.7438, 0, 0.5], ["La", "4h", "1/3", "2/3", 0.2693], ["In", "3f", 0.62, 0, 0], ["Sb", "3g", 0.3814, 0, 0.5]], "relaxed_in": "r²SCAN", "starting_structure": "a calculated one from the Alexandria database"}, "values": {"magnetic_order": "antiferromagnetic", "kind_of_order_is_decided_in_this_method": false, "net_moment_μB_per_formula_unit": 0.0, "site_moments_μB": {"La1": [0.09, -0.09], "La2": [0.19, -0.19, 0.13, -0.13], "La3": [0.04, -0.04]}, "with_spin_orbit": {"sizes_of_spin_moments_μB": {"La": {"from": 0.04, "to": 0.19}}}, "without_it_on_the_same_k_points": {"sizes_of_spin_moments_μB": {"La": {"from": 0.04, "to": 0.19}}}, "list_of_orders": [{"order": "the ground state's order (spins opposed in 2/3 of the La2–La2 pairs at 6.30 Å)", "energy_meV_per_magnetic_atom": -1.9}, {"order": "parallel spins", "energy_meV_per_magnetic_atom": 0}, {"order": "no moments", "energy_meV_per_magnetic_atom": 60}]}, "ground_state": {"method": "r²SCAN", "program": "dft", "energy_above_hull_meV_per_atom": 35}, "notes_on_the_results": {"notes": ["By their coarse meshes of k-points, the list's energies can be several meV off.", "The magnetic order is undecided, since the lowest states are too close to rank with confidence. One of them has a net moment of 3.2 μB per formula unit, and the values are for another. Spins are parallel out to 6.09 Å, and opposed in 2/3 of the La2–La2 pairs at 6.30 Å and in none of the La1–La1 pairs at 6.84 Å. The spins form (100) layers 2.1 to 4.1 Å apart, three up and three down.", "This is the lowest state found from seven collinear starts. The list's distances and energies, per magnetic atom, are from rougher runs with fewer k-points, on the structure relaxed from parallel spins. With the full k-points, and relaxed only where that promised a gain, this state lies 3.3 meV per magnetic atom below parallel spins. Relaxing this order promised next to no gain, so its structure is the one to which the parallel start relaxed. The atoms that count as magnetic here are 2/5 of the La."]}}